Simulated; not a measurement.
{"formula": "Rb3SiF7", "space_group": "P4/mbm", "property": "relaxed structure and formation energy", "method": {"name": "r²SCAN", "program": "dft", "known_error": "On oxides and halides in our tests, it missed measured formation enthalpies by 0.07 eV per atom and volumes by 1% on average. Its competing phases and elements may have used one too. Put on one zero, their energies agreed within 0.13 meV per atom in nine of ten, but about one magnetic run in fifty ended in another state."}, "notes": ["A learned potential took the relaxation's first steps, and DFT finished it. No distortion of lower symmetry was looked for, except any that an order of spins or orbitals brings, so the crystal may be unstable against one.", "The hull is built from a list of measured and predicted phases of these elements, in the same method. Most of those were relaxed by a learned potential and then loosely by DFT, which in a few left the potential's cell as it was.", "A label such as Rb1 counts that element's sites, in the structure's order.", "The formation energy is relative to bcc Rb, diamond Si and F₂ molecules.", "Our list of phases has no other structure of this formula, so none was compared.", "The gap of a halide in r²SCAN is typically 25 to 35% too narrow, by our tests."], "values": {"formation_energy_eV_per_atom": -3.325, "energy_above_hull_meV_per_atom": 0, "cohesive_energy_eV_per_atom": 4.51, "band_gap_eV": 6.82, "gap_is_direct": true, "least_direct_gap_eV": 6.82, "density_g_per_cm3": 3.84, "volume_Å3_per_atom": 16.42, "magnetic_order": "none", "dimensions_of_bonding": 3, "is_polar": false, "nearest_neighbours_Å": {"Si–F": 1.69, "Rb–F": 2.81}, "neighbours": {"Rb1": "6 F (2 at 2.91 and 4 at 2.99 Å) [RbF₆ octahedron; 8 more F at 3.43 Å]", "Rb2": "10 F at 2.81 to 2.99 Å", "Si": "6 F (2 at 1.69 and 4 at 1.70 Å) [SiF₆ octahedron]", "F1": "6 Rb (4 at 2.86 and 2 at 2.91 Å)", "F2": "1 Si at 1.69 Å and 4 Rb (2 at 2.94 and 2 at 2.99 Å)", "F3": "1 Si at 1.70 Å and 3 Rb (1 at 2.81 and 2 at 2.99 Å)"}, "shortest_distances_of_other_pairs_Å": {"Rb–Si": 3.61}, "lowest_mixture_of_other_formulas": [{"formula": "Rb2SiF6", "space_group": "Fm-3m", "share_of_atoms": 0.818, "formation_energy_eV_per_atom": -3.42, "structure_is_from": "the Materials Project"}, {"formula": "RbF", "space_group": "Fm-3m", "share_of_atoms": 0.182, "formation_energy_eV_per_atom": -2.87, "structure_is_from": "the Materials Project"}], "energy_above_that_mixture_meV_per_atom": -5}, "measured": ["Measured at an unlisted temperature: a = 7.959 Å and c = 5.823 Å (Hofmann and Hoppe, Zeitschrift für anorganische und allgemeine Chemie 458, 151, 1979; COD 1531492). The relaxed volume is 2.0% smaller. In the measured cell, the relaxed fractional coordinates put every atom within 0.03 Å of its measured place.", "Measured: volume 16.77 Å³/atom (diffraction)."], "structure": {"cell": {"a": 7.882, "c": 5.816}, "sites": [["Rb", "2a", 0, 0, 0], ["Rb", "4h", 0.1926, 0.6926, 0.5], ["Si", "2d", 0, 0.5, 0], ["F", "2b", 0, 0, 0.5], ["F", "4g", 0.1519, 0.6519, 0], ["F", "8k", 0.3929, 0.8929, 0.2076]], "relaxed_in": "r²SCAN", "before_relaxation": {"source": "a measured one from the Crystallography Open Database", "space_group": "P4/mbm", "cell": {"a": 7.959, "c": 5.823}, "sites": [["Rb", "2a", 0, 0, 0], ["Rb", "4h", 0.195, 0.695, 0.5], ["Si", "2d", 0, 0.5, 0], ["F", "2b", 0, 0, 0.5], ["F", "4g", 0.1532, 0.6532, 0], ["F", "8k", 0.3917, 0.8917, 0.2094]]}}, "notes_on_the_results": {"notes": ["The relaxed crystal is itself among the listed phases, one from the Materials Project, and the Materials Project or the COD lists a sample in its space group.", "No moments survive from a start with parallel spins.", "The band gap is direct, at Γ."]}, "run_times": {"relaxation_and_ground_state": ["The learned potential PET-MAD, first guess at the structure, which DFT may not use (22 atoms): 14 s on 4 vCPUs (AMD EPYC).", "r²SCAN single point, 2 runs (22 atoms): 15 s (24 k-points, spin-polarised) and 19 s (175 k-points) on 4 vCPUs (AMD EPYC).", "r²SCAN relaxation (22 atoms, 24 k-points, 3 steps): 13 s on 4 vCPUs (AMD EPYC).", "r²SCAN single point with band energies (22 atoms, 24 k-points, bands at 38 k-points): 10 s on 16 vCPUs (AMD EPYC).", "r²SCAN single point with band energies (22 atoms, 24 k-points, bands at 11 k-points): 9 s on 4 vCPUs (AMD EPYC).", "Together these used 7.3 vCPU-minutes."]}}